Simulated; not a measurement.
{"formula": "TmCd", "space_group": "Pm-3m", "property": "relaxed structure and ground state", "method": {"name": "BLYP", "program": "our DFT code", "in_general": "The crystal is relaxed with density functional theory in our DFT code, a plane-wave PAW code, using BLYP, a GGA functional, with spin. DFT starts from a learned potential's guess (PET-MAD or PET-OMat) where that lies near the starting structure, and from the starting structure too where the guess goes far. A few collinear magnetic orders are tried wherever a moment survives, and the relaxation keeps the starting symmetry unless such an order lowers it. All this is at 0 K, for perfectly ordered crystals, without zero-point energy, spin–orbit coupling, a Hubbard U or long-range dispersion forces.", "caveats": ["Holding 4f in the core can leave false steps in formation energy against La and Lu, which keep it in the valence. We haven't measured them in BLYP. A frozen 4f shell overstates the lanthanides' contraction. In our r²SCAN tests against measured cells, insulators' volumes were typically 2% too large with Pr or Nd and 1 to 2% too small with Dy to Tm, against 0.5% too large with Y, La or Lu.", "Our PAW files hold the 4f electrons of Tm in the core, as those of a trivalent ion, so its 4f moments and levels are left out unless a method treats that shell by name."]}, "notes": ["Tm is calculated as trivalent, with its 4f electrons held in the core, so their moment and levels are left out. Its PAW file is pslibrary's, regenerated by Quantum ESPRESSO 7.5's atomic code with an added f projector that was set by agreement with VASP.", "Holding 4f in the core can leave false steps in formation energy against La and Lu, which keep it in the valence. We haven't measured them in BLYP. A frozen 4f shell overstates the lanthanides' contraction. In our r²SCAN tests against measured cells, insulators' volumes were typically 2% too large with Pr or Nd and 1 to 2% too small with Dy to Tm, against 0.5% too large with Y, La or Lu."], "structure": {"cell": {"a": 3.748}, "sites": [["Tm", "1a", 0, 0, 0], ["Cd", "1b", 0.5, 0.5, 0.5]], "relaxed_in": "BLYP", "starting_structure": "a measured one from the Crystallography Open Database", "before_relaxation": {"space_group": "Pm-3m", "cell": {"a": 3.645}, "sites": [["Tm", "1a", 0, 0, 0], ["Cd", "1b", 0.5, 0.5, 0.5]]}}, "values": {"volume_Å3_per_atom": 26.33, "density_g_per_cm3": 8.87, "formation_energy_eV_per_atom": -0.294, "band_gap_eV": 0.0, "magnetic_order_without_4f_moments": "none"}, "measured": ["Measured at an unlisted temperature: a = 3.645 Å (Dopovidi Akademii Nauk Ukrains'koi RSR, page 1025, 1966; COD 1524774). The relaxed volume is 8.7% larger."], "notes_on_the_results": {"notes": ["Relaxed TmCd: space group Pm-3m, 2 atoms in the primitive cell, 26.33 Å³ per atom, 8.87 g/cm³", "Neighbours: Tm has 8 Cd at 3.25 Å and 6 Tm at 3.75 Å. Cd has 8 Tm at 3.25 Å and 6 Cd at 3.75 Å.", "Formation energy: −0.294 eV per atom, from hcp Tm (space group P6_3/mmc) and hcp Cd (space group P6_3/mmc).", "Magnetism: no moments. No lower state came from starting with parallel or opposed spins. Tm's 4f moment is left out, since its 4f electrons are held in the core.", "Band gap (BLYP): none, so it is a metal. The density of states at the Fermi level, averaged over about 0.1 eV, is 0.94 per eV per atom."]}, "run_times": {"this_calculation": ["The learned potential PET-OMat, first guess at the structure, which DFT may not use (2 atoms): 10 s on 4 vCPUs (Intel Xeon).", "Our DFT code, BLYP single point, 9 runs: from 1 s (2 atoms, 11×11×11 k-mesh, light settings) to 9 s (4 atoms, 512 k-points, spin-polarised, light settings) on 4 vCPUs, summing to 30 s.", "Our DFT code, BLYP relaxation, 2 runs (2 atoms): 4 s (4,000 k-points, 3 steps) and 14 s (2,048 k-points, 7 steps) on 4 vCPUs.", "Our DFT code, BLYP single point with band energies (2 atoms, 864 k-points, bands at 146 k-points): 3 s on 4 vCPUs (Intel Xeon).", "Together these used 4.1 vCPU-minutes."]}}